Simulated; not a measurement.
{"formula": "Gd6Zn23", "space_group": "Fm-3m", "property": "Bader charges", "method": {"name": "r²SCAN, with Bader's analysis of an all-electron density by linearised augmented plane waves (LAPW), on the structure that was relaxed by PAW", "program": "The DFT code, after a first analysis in the DFT code", "known_error": "LAPW is used since a first analysis by PAW showed a very flat density between the atoms. There a small change of the density can create, remove or multiply the electrons outside the atoms, and the DFT code warns that even a small error or strain can change an atom's charge by over 1 e. We give no figure for LAPW's own error, and these values are for one functional, one volume and one k-mesh, and for its default basis. A larger basis can still change or remove a faint maximum."}, "notes": ["Sites are numbered by element in the order of the structure's list, and are given only where an element's atoms differ by 0.05 e or more.", "A Bader charge is not an oxidation state: in a salt it's usually smaller, and in an alloy it also counts how the atoms share the space.", "Our own script averages the atoms' charges, and gives any maximum of the density on a bond between two like atoms of a non-metal or metalloid to those atoms.", "Electrons between the atoms, as in an electride, count as an atom's unless the density has a maximum there.", "The remaining notes are on the crystal's structure and ground state.", "r²SCAN can choose the wrong magnetic order in a metal."], "caution": "The crystal's structure or ground state is in some doubt; see the notes after the results.", "values": {"mean_charges_e": {"Gd": 1.27, "Zn": -0.33}, "charges_of_unlike_sites_e": {"Zn1": -0.06, "Zn2": -0.37, "Zn3": -0.22, "Zn4": -0.44}, "mean_basin_volumes_Å3": {"Gd": 20.3, "Zn": 16.5}, "electrons_outside_the_atoms_per_formula_unit": 0.07}, "structure": {"cell": {"a": 12.625}, "sites": [["Gd", "24e", 0.2912, 0, 0], ["Zn", "4a", 0, 0, 0], ["Zn", "24d", 0, 0.25, 0.25], ["Zn", "32f", 0.1239, 0.1239, 0.1239], ["Zn", "32f", 0.3269, 0.3269, 0.3269]], "relaxed_in": "r²SCAN", "starting_structure": "a calculated one from the Materials Project"}, "ground_state": {"method": "r²SCAN", "program": "dft", "energy_above_hull_meV_per_atom": 20, "magnetic_order": "antiferromagnetic"}, "notes_on_the_results": {"notes": ["The density has maxima away from the nuclei, whose 0.07 electrons per formula unit belong to no atom.", "Those maxima are faint: on the way to a nearby nucleus the density falls by at most 0.032%. The charges of a formula unit's atoms add up to the electrons outside the atoms, and so depend on them too.", "A run by PAW on the same build, with a cutoff of 700 eV, has 0.08 electrons per formula unit outside the atoms, and the same charges within 0.01 e.", "The LAPW run was spin-polarised, and its cell of 29 atoms ended with an absolute magnetisation of 45.77 μB, for the first analysis's 45.77.", "The remaining notes are on the crystal's structure and ground state.", "In its magnetic order, a distortion strains the crystal by up to 0.2% and shifts atoms by up to 0.02 Å, which is averaged out in the structure that is given."]}, "run_times": {"this_property": ["r²SCAN single point with Bader charges (29 atoms, 6×6×6 k-mesh, spin-polarised): 3.2 min on 16 vCPUs (AMD EPYC).", "r²SCAN all-electron LAPW single point with Bader charges (29 atoms, 6×6×6 k-mesh, spin-polarised): 16 min on 16 vCPUs (Intel Xeon).", "r²SCAN single point with Bader charges (29 atoms, 6×6×6 k-mesh, spin-polarised, 700 eV cutoff): 2.4 min on 16 vCPUs (Intel Xeon).", "Together these used 5.6 vCPU-hours."]}}